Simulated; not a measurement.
{"material": "amorphous GeO₂", "defect": "Mo in place of Ge", "method": "These results are calculated by density functional theory, in the hybrid HSE06 unless a key names another functional. The film is modelled by 6 periodic cells, with no surface, which were chosen from 11 for a low energy and a wide gap. First the learned potential PET-MAD-S 1.6 quenched them from the melt at about 60 K/ps, with springs to keep hot anions from pairing. r²SCAN then aged each by keeping whichever of over 100 local disturbances lowered it, and r²SCAN+rVV10 relaxed it to zero stress. Plain r²SCAN then relaxed its atoms once more. Each site is a random Ge atom of a cell. The film only relaxes about the defect, and isn't melted or annealed with it, so an impurity that was there during growth may be bonded otherwise. Our plane-wave PAW DFT code relaxed each charge at fixed volume and spin, first in r²SCAN (500 eV) from distorted starts and from the neighbouring charges' structures, and then in HSE06 (450 eV) from the best of those, at the k-point (¼, ¼, ¼), with Γ too for the band edges. Spin–orbit coupling and zero-point motion are left out. Charged cells have Kumagai and Oba's correction, and vertical levels that of Gake et al., both in our own code, with the film's dielectric constants from perturbation theory in r²SCAN, at Γ in one to three of its cells.", "known_error": "In our tests, mostly on vacancies, H and main-group guests in oxides and nitrides, a site's thermodynamic level in HSE06 moved by 0.05 eV in VASP at the same structures (root mean square), by 0.2 in a cell four times as large, and by 0.2 with 60% more starts, which moved a mean of six sites by 0.1. Most hardly moved, and a few by 1 eV or more. Those starts moved HSE06's vertical levels by 0.4 eV, and formation energies in both HSE06 and r²SCAN by 0.2, apart from two sites in Si₃N₄. Where we compared them, HSE06's gaps of such cells lay from about 1.5 eV under measured ones (SiO₂ and AlN) to about 1 over (Nb₂O₅), so whether a level near an edge is in a real film's gap isn't settled.", "check_against_measurements": "In HSE06, eleven vertical levels in amorphous oxides were 0.9 eV from measured absorption, photoemission and detrapping energies (root mean square), which misses our bar of 0.6, though an absorption also has the attraction that these leave out. The error in a change was 1.2 eV, against 2.1 for predicting none. HSE06's thermodynamic levels in two silicate glasses failed against redox potentials in melts: under 80% of pairs were in order, and changes were worse than predicting none. A melt compensates each charge and these cells don't, and the errors follow the defect's charge, by about 1 eV for each unit.", "definitions": "A level is the Fermi level at which two relaxed charges are equal in energy, whatever barrier lies between them. A vertical level keeps the atoms of its first charge, and has no attraction between electron and hole. Each method's edges are its own highest filled and lowest empty levels of the same cell with nothing added. They can be tail states, and they and the film's own traps can lie on the miscoordinated atoms that a fast quench leaves. U is the level at which a charge gains an electron less that at which it loses one. It is given only at sites where every carrier is on or beside the defect, and the spin on the Mo changes in both steps with no bond between anions made or broken, so its mean needn't be the difference of the mean levels. A carrier counts as spread if under about half of it lies in a sphere of 15 atoms' volume. So small a cell can't hold a shallow, hydrogen-like state. A state with no unpaired electron is spin-restricted. Each method has its own state of each charge, which is the lowest that it found, except that one with a spread carrier has to be 0.7 eV lower to count, and one with a carrier trapped elsewhere 0.5 eV. Charges that weren't tried can be lower, as the film itself can trap further carriers. A bond is any contact within 0.45 Å of the covalent radii's sum that no third atom bridges at over 80°. Formation energies have the Fermi level at the method's own valence edge, and exchange atoms with bcc Mo and Ge. They leave out what the glass itself gained, where undoing the defect shows a gain. If the Mo held all the change, its formal valence would be the charge plus 4. An atom's spin or share is that in its Voronoi cell.", "charges_tried": ["+2", "+1", "0", "−1"], "site": "1 of 6", "place_angstrom": [1.26, 6.89, 6.11], "bonds_of_the_Ge_that_was_there_in_r2scan": "O at 1.73, O at 1.74, O at 1.75, O at 1.75 Å", "the_host_cells_atoms_by_number_of_bonds_in_r2scan": {"Ge": {"4": 36}, "O": {"2": 72}}, "structure_before_relaxing_made_from_the_r2scan_host": {"lattice_angstrom": [[11.444, -0.068, -0.373], [-0.068, 12.42, 0.459], [-0.373, 0.459, 12.699]], "positions_angstrom": {"Ge1": [3.76, 1.46, 8.54], "Ge2": [0.64, 10.19, 10.14], "Ge3": [9.76, 11.11, 5.65], "Ge4": [7.08, 12.01, 9.67], "Ge5": [5.91, 4.74, 8.58], "Ge6": [6.96, 0.12, 1.42], "Ge7": [3.32, 8.8, 7.38], "Ge8": [0.88, 7.41, 3.14], "Ge9": [10.49, 8.45, 7.55], "Ge10": [5.76, 1.45, 11.22], "Ge11": [6.03, 5.96, 5.7], "Ge12": [4.54, 4.21, 11.34], "Ge13": [0.27, 11.69, 3.42], "Ge14": [8.16, 3.76, 5.12], "Ge15": [1.44, 3.83, 12.11], "Ge16": [4.86, 7.42, 12.42], "Ge17": [2.68, 9.98, 2.54], "Ge18": [5.54, 9.24, 9.69], "Ge19": [11.09, 4.19, 6.23], "Ge20": [-0.17, 1.21, 6.78], "Ge21": [9.24, 10.26, 10.93], "Ge22": [9.39, 7.96, 2.38], "Ge23": [6.57, 2.08, 7.36], "Ge24": [7.41, 10.18, 3.67], "Ge25": [11.04, 1.77, 0.88], "Ge26": [7.54, 7.35, 8.1], "Ge27": [8.21, 2.91, 2.11], "Ge28": [0.89, 6.27, 0.23], "Ge29": [9.81, 11.58, 0.73], "Ge30": [2.2, 9.34, 12.5], "Ge31": [4.9, 8.51, 4.62], "Ge32": [7.41, 5.89, 1.35], "Ge33": [0.74, 2.91, 9.08], "Ge34": [9.13, 7.42, 12.09], "Ge35": [1.94, 11.64, 7.79], "O36": [2.0, 11.35, 3.38], "O37": [0.73, 11.54, 9.04], "O38": [10.75, 7.72, 3.42], "O39": [8.85, 8.56, 10.79], "O40": [8.56, 11.0, 12.35], "O41": [9.99, 7.98, 0.74], "O42": [-0.13, 2.69, 5.87], "O43": [2.2, 10.05, 10.9], "O44": [10.34, 1.03, 12.32], "O45": [4.0, 8.82, 8.98], "O46": [7.2, 0.84, 10.44], "O47": [-0.19, 7.68, 6.62], "O48": [9.27, 7.39, 8.2], "O49": [3.12, 3.36, 11.92], "O50": [4.82, 2.18, 7.36], "O51": [8.93, 3.19, 3.67], "O52": [0.53, 3.16, 10.78], "O53": [8.59, 9.48, 2.59], "O54": [8.43, 6.52, 2.62], "O55": [9.79, 12.65, 6.44], "O56": [5.65, 8.4, 11.22], "O57": [6.99, 0.42, 7.7], "O58": [0.75, 5.27, 5.72], "O59": [0.22, 4.37, 8.26], "O60": [11.0, 10.74, 1.7], "O61": [6.97, 1.68, 2.2], "O62": [11.59, 8.7, 8.89], "O63": [5.23, 5.09, 7.0], "O64": [6.9, 4.88, 4.66], "O65": [10.4, 6.26, 11.86], "O66": [4.81, 5.71, 12.12], "O67": [1.22, 12.79, 6.71], "O68": [9.61, 2.77, 1.06], "O69": [6.83, 8.86, 8.59], "O70": [6.88, 6.09, 9.13], "O71": [2.57, 7.23, 7.22], "O72": [4.83, 6.77, 4.71], "O73": [4.55, 9.16, 6.2], "O74": [8.69, -0.15, 1.33], "O75": [0.0, 0.98, 2.76], "O76": [1.9, 7.39, 4.55], "O77": [6.58, 8.83, 4.34], "O78": [4.05, 9.3, 3.34], "O79": [2.1, 10.03, 7.13], "O80": [0.99, 2.8, 0.84], "O81": [7.37, 2.39, 5.86], "O82": [7.71, 6.5, 12.42], "O83": [2.35, 2.47, 8.58], "O84": [0.73, 8.37, 12.38], "O85": [6.99, 3.35, 8.51], "O86": [9.37, 4.56, 6.12], "O87": [4.39, 1.25, 10.16], "O88": [9.79, 9.9, 6.9], "O89": [6.29, 11.24, 2.87], "O90": [8.56, 11.1, 9.56], "O91": [7.15, 7.08, 6.42], "O92": [11.1, 10.93, 4.53], "O93": [5.89, 3.14, 11.66], "O94": [1.48, 8.75, 2.23], "O95": [4.52, 4.48, 9.6], "O96": [3.01, 10.24, 0.84], "O97": [10.94, 10.61, 10.99], "O98": [3.29, 8.02, 12.79], "O99": [8.21, 11.12, 4.89], "O100": [0.92, 6.08, 1.99], "O101": [5.96, 0.07, 0.0], "O102": [3.44, 12.25, 8.41], "O103": [5.73, 10.94, 10.03], "O104": [7.15, 4.21, 1.62], "O105": [1.58, 5.57, 12.19], "O106": [-0.32, 1.65, 8.48], "O107": [6.05, 6.98, 1.27], "Mo108": [1.26, 6.89, 6.11]}}, "gap_in_hse06_ev": 5.41, "gap_in_r2scan_ev": 4.13, "levels": [{"charges": "+2/+1", "above_valence_edge_in_hse06_ev": 2.08, "below_conduction_edge_in_hse06_ev": 3.33, "above_valence_edge_in_r2scan_ev": 1.4}, {"charges": "+1/0", "above_valence_edge_in_hse06_ev": 3.61, "below_conduction_edge_in_hse06_ev": 1.8, "above_valence_edge_in_r2scan_ev": 2.85}, {"charges": "0/−1", "above_valence_edge_in_hse06_ev": 5.23, "below_conduction_edge_in_hse06_ev": 0.17, "above_valence_edge_in_r2scan_ev": 4.38}], "vertical_levels": [{"from_charge": "+2", "to_charge": "+1", "above_valence_edge_in_hse06_ev": 3.41, "below_conduction_edge_in_hse06_ev": 2.0}, {"from_charge": "+1", "to_charge": "+2", "above_valence_edge_in_hse06_ev": 0.67, "below_conduction_edge_in_hse06_ev": 4.73}, {"from_charge": "+1", "to_charge": "0", "above_valence_edge_in_hse06_ev": 5.12, "below_conduction_edge_in_hse06_ev": 0.29}, {"from_charge": "0", "to_charge": "+1", "above_valence_edge_in_hse06_ev": 2.2, "below_conduction_edge_in_hse06_ev": 3.21}, {"from_charge": "−1", "to_charge": "0", "above_valence_edge_in_hse06_ev": 3.96, "below_conduction_edge_in_hse06_ev": 1.45}], "u_by_charge_in_hse06_ev": {"+1": 1.54, "0": 1.62}, "states_in_hse06": [{"charge": "+2", "unpaired_electrons": 0, "lowest_of_the_charges_tried_at_fermi_levels": "below 2.08 eV", "formation_energy_in_r2scan_ev": -3.49, "correction_included_in_hse06_ev": 1.26, "bonds_of_the_added_Mo": "O at 1.73, O at 1.74, O at 1.75, O at 1.77 Å", "unpaired_electrons_tried_in_either_method": [0], "starts": {"HSE06": 1, "r²SCAN": 8}, "largest_force_ev_per_angstrom": 0.013, "relaxed_positions_of_atoms_that_moved_over_0.15_angstrom": {"Ge7": [3.55, 8.95, 7.4], "Ge8": [0.73, 7.38, 2.91], "Ge9": [10.34, 8.57, 7.6], "Ge19": [10.88, 4.03, 6.5], "Ge22": [9.32, 7.89, 2.5], "Ge28": [0.92, 6.23, 0.08], "Ge33": [0.74, 2.76, 9.2], "O38": [10.71, 7.44, 3.48], "O41": [10.08, 7.85, 0.92], "O47": [-0.02, 7.86, 6.67], "O48": [9.27, 7.3, 8.05], "O52": [0.64, 2.94, 10.89], "O53": [8.73, 9.49, 2.72], "O54": [8.25, 6.55, 2.72], "O58": [0.72, 5.25, 6.18], "O59": [0.04, 4.24, 8.49], "O66": [4.93, 5.72, 12.04], "O71": [2.7, 7.33, 7.1], "O73": [4.71, 9.22, 6.18], "O76": [1.77, 7.14, 4.44], "O78": [3.87, 9.2, 3.43], "O88": [9.66, 9.83, 6.69], "O94": [1.28, 8.89, 2.41], "O98": [3.26, 7.93, 12.58], "O100": [1.03, 6.06, 1.85], "O105": [1.56, 5.53, 12.0]}}, {"charge": "+1", "unpaired_electrons": 1, "carriers": "on or beside the defect", "lowest_of_the_charges_tried_at_fermi_levels": "above 2.08 eV and below 3.61 eV", "formation_energy_in_r2scan_ev": -2.09, "correction_included_in_hse06_ev": 0.36, "bonds_of_the_added_Mo": "O at 1.79, O at 1.80, O at 1.82, O at 1.83 Å", "atoms_with_most_spin": [{"atom": "Mo108", "spin": 0.75}], "other_minima": [{"uncorrected_energy_over_this_in_hse06_ev": 0.07, "unpaired_electrons": 1}], "unpaired_electrons_tried_in_either_method": [1], "starts": {"HSE06": 2, "r²SCAN": 9}, "largest_force_ev_per_angstrom": 0.019, "relaxed_positions_of_atoms_that_moved_over_0.15_angstrom": {"Ge7": [3.47, 8.91, 7.36], "Ge8": [0.88, 7.28, 2.94], "Ge9": [10.41, 8.61, 7.56], "Ge14": [7.96, 3.63, 5.12], "Ge19": [10.77, 4.08, 6.47], "Ge23": [6.43, 1.99, 7.31], "Ge28": [0.88, 6.25, 0.02], "O38": [10.82, 7.53, 3.38], "O47": [-0.01, 8.16, 6.57], "O48": [9.3, 7.35, 7.98], "O52": [0.52, 3.0, 10.88], "O53": [8.75, 9.48, 2.69], "O58": [0.13, 5.48, 6.0], "O59": [0.03, 4.3, 8.43], "O65": [10.37, 6.32, 11.7], "O70": [6.97, 6.0, 9.05], "O71": [2.62, 7.36, 7.09], "O73": [4.69, 9.2, 6.18], "O76": [1.87, 6.89, 4.37], "O79": [2.23, 10.11, 7.07], "O81": [7.09, 2.26, 5.74], "O86": [9.06, 4.3, 6.33], "O88": [9.66, 10.01, 6.91], "O100": [0.94, 6.01, 1.77], "O105": [1.54, 5.54, 11.97]}}, {"charge": "0", "unpaired_electrons": 2, "carriers": "on or beside the defect", "lowest_of_the_charges_tried_at_fermi_levels": "above 3.61 eV and below 5.23 eV", "formation_energy_in_r2scan_ev": 0.75, "bonds_of_the_added_Mo": "O at 1.81, O at 1.92, O at 1.92, O at 1.96, O at 2.56 Å", "atoms_with_most_spin": [{"atom": "Mo108", "spin": 1.59}], "other_minima": [{"uncorrected_energy_over_this_in_hse06_ev": 0.24, "unpaired_electrons": 2}, {"uncorrected_energy_over_this_in_hse06_ev": 0.48, "unpaired_electrons": 0}], "unpaired_electrons_tried_in_either_method": [0, 2], "starts": {"HSE06": 3, "r²SCAN": 16}, "largest_force_ev_per_angstrom": 0.035, "relaxed_positions_of_atoms_that_moved_over_0.15_angstrom": {"Ge2": [0.59, 10.33, 10.19], "Ge8": [0.88, 7.34, 3.38], "Ge9": [10.44, 8.33, 7.63], "Ge13": [0.29, 11.81, 3.33], "Ge14": [8.07, 3.66, 5.02], "Ge15": [1.4, 3.98, 11.93], "Ge19": [11.03, 3.95, 5.79], "Ge20": [-0.15, 1.06, 6.8], "Ge25": [10.97, 1.83, 0.72], "Ge28": [0.91, 6.3, 0.39], "Ge33": [0.84, 3.05, 8.85], "O38": [10.7, 7.57, 3.59], "O42": [-0.29, 2.37, 5.65], "O44": [10.23, 1.07, 12.21], "O45": [3.99, 8.96, 9.05], "O47": [-0.04, 7.12, 7.32], "O48": [9.15, 7.4, 8.31], "O52": [0.56, 3.65, 10.44], "O53": [8.68, 9.49, 2.75], "O55": [9.93, 12.28, 6.78], "O58": [0.45, 5.15, 5.17], "O59": [0.53, 4.33, 7.67], "O62": [11.37, 8.89, 8.98], "O65": [10.42, 6.27, 12.04], "O66": [4.82, 5.74, 11.89], "O71": [2.85, 7.13, 7.32], "O75": [0.04, 1.09, 2.58], "O76": [1.92, 7.26, 4.77], "O80": [0.88, 2.85, 0.56], "O81": [7.26, 2.28, 5.71], "O84": [0.69, 8.43, 12.59], "O85": [7.03, 3.35, 8.35], "O86": [9.33, 4.31, 6.04], "O88": [9.95, 9.45, 6.42], "O92": [11.11, 11.16, 4.47], "O94": [1.33, 8.81, 2.58], "O95": [4.52, 4.31, 9.51], "O100": [0.99, 6.1, 2.14], "O106": [-0.3, 1.81, 8.38], "Mo108": [1.34, 6.4, 6.39]}}, {"charge": "−1", "unpaired_electrons": 3, "carriers": "on or beside the defect", "lowest_of_the_charges_tried_at_fermi_levels": "above 5.23 eV", "formation_energy_in_r2scan_ev": 5.13, "correction_included_in_hse06_ev": 0.21, "bonds_of_the_added_Mo": "O at 1.94, O at 1.96, O at 2.03, O at 2.08, O at 2.51 Å", "atoms_with_most_spin": [{"atom": "Mo108", "spin": 2.42}, {"atom": "O71", "spin": 0.12, "from_the_added_atom_angstrom": 2.0, "bonds": "Ge at 1.69, Mo at 2.03 Å"}, {"atom": "O47", "spin": 0.11, "from_the_added_atom_angstrom": 1.9, "bonds": "Ge at 1.69, Mo at 1.94 Å"}], "other_minima": [{"uncorrected_energy_over_this_in_hse06_ev": 0.24, "unpaired_electrons": 3}, {"uncorrected_energy_over_this_in_hse06_ev": 0.75, "unpaired_electrons": 1, "carriers": "some spread over the cell"}], "unpaired_electrons_tried_in_either_method": [1, 3], "starts": {"HSE06": 3, "r²SCAN": 11}, "largest_force_ev_per_angstrom": 0.022, "relaxed_positions_of_atoms_that_moved_over_0.15_angstrom": {"Ge3": [9.84, 10.95, 5.66], "Ge8": [0.91, 7.28, 3.39], "Ge9": [10.58, 8.17, 7.53], "Ge14": [8.03, 3.67, 5.05], "Ge15": [1.37, 3.99, 11.9], "Ge19": [10.97, 4.01, 5.73], "Ge25": [10.98, 1.82, 0.73], "Ge33": [0.79, 3.07, 8.83], "O38": [10.73, 7.62, 3.56], "O42": [-0.44, 2.38, 5.67], "O45": [3.98, 9.23, 9.01], "O47": [-0.12, 6.98, 7.06], "O48": [9.22, 7.44, 8.34], "O49": [3.01, 3.41, 11.77], "O52": [0.5, 3.69, 10.42], "O55": [9.9, 12.26, 6.8], "O58": [0.35, 5.08, 5.02], "O59": [0.54, 4.3, 7.6], "O71": [2.86, 7.22, 7.46], "O75": [0.06, 1.08, 2.59], "O76": [2.03, 7.2, 4.69], "O80": [0.88, 2.85, 0.55], "O81": [7.19, 2.3, 5.73], "O84": [0.68, 8.42, 12.55], "O86": [9.26, 4.31, 6.1], "O88": [9.98, 9.44, 6.49], "O92": [11.11, 11.16, 4.49], "O94": [1.37, 8.73, 2.53], "O103": [5.88, 10.97, 10.16], "O106": [-0.32, 1.79, 8.42], "Mo108": [1.51, 6.23, 6.31]}}]}